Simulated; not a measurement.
{"formula": "BaSb2B2O7", "space_group": "R32", "property": "point defect", "of": {"defect": "O vacancy", "site": ["O", "3b", 0, 0, 0.5]}, "method": {"name": "r²SCAN supercell at one k-point, searched from several starting structures in PBEsol, corrected for its size, and set against HSE06's band edges", "program": "VASP 6.6.1, with our DFT code for the band edges and the permittivity, and pydefect 0.10.1 for the correction", "known_error": "Seven anion vacancies' levels were 0.6 eV from measured ones on average; formation energies were 0.5 eV off for Schottky and Frenkel pairs, nearly all in halides, and a like calculation of neutral oxygen vacancies was 0.8 eV off."}, "notes": ["The remaining notes are on the crystal's structure and ground state.", "The gap in r²SCAN is typically 20 to 30% too narrow, by our tests."], "caution": "Some of these results are doubtful; see the notes after them.", "structure": {"cell": {"a": 5.102, "c": 22.035}, "sites": [["Ba", "3a", 0, 0, 0], ["Sb", "6c", 0, 0, 0.209], ["B", "6c", 0, 0, 0.4337], ["O", "3b", 0, 0, 0.5], ["O", "18f", 0.0282, 0.5672, 0.0749]], "relaxed_in": "r²SCAN", "starting_structure": "a calculated one, made by putting other elements into a structure from the Materials Project or the Crystallography Open Database and relaxing it with the learned potential PET-OMat"}, "values": {"host_band_gap_eV": 3.59, "stable_charges": [2, 1, 0], "further_charges_may_be_stable": true, "transition_levels": [{"charges": "+2/+1", "above_valence_band_eV": 2.96, "below_conduction_band_eV": 0.63}, {"charges": "+1/0", "above_valence_band_eV": 3.1, "below_conduction_band_eV": 0.48}], "formation_energy_with_fermi_level_at_valence_band_top_eV": {"+2": -3.36, "+1": -0.4, "0": 2.71}, "formation_energy_with_fermi_level_in_mid_gap_eV": 0.23, "growth_for_these_energies": {"favours_the_defect": "most", "chemical_potentials_from_elements_at_0_K_eV": {"O": -2.34}, "in_equilibrium_with": ["the phases into which the crystal would decompose, in its place", "elemental Sb", "solid Sb₂O₃ from the Materials Project"]}, "opposite_growth": {"chemical_potentials_from_elements_at_0_K_eV": {"O": -2.32}, "in_equilibrium_with": ["the phases into which the crystal would decompose, in its place", "solid Sb₂O₃ from the Materials Project", "solid BaB₄O₇ from the Materials Project", "solid BaSbO(BO₃) (structure by analogy)", "solid BaSb₂O₆ from the Materials Project"], "adds_to_formation_energy_eV": 0.02}, "unpaired_electrons": {"+2": 0, "+1": 1, "0": null}}, "ground_state": {"method": "r²SCAN", "program": "our DFT code", "energy_above_hull_meV_per_atom": 8, "magnetic_order": "none"}, "notes_on_the_results": {"notes": ["Charges from +2 to 0 were calculated, in a supercell of 72 atoms whose images lie 10.2 Å apart. There, at one mean-value k-point, away from Γ, VASP relaxed eight defect structures with PBEsol, and then, with r²SCAN, the best at each charge that the defect held. A relaxation stops, often at its first step in the second functional, once it is predicted to gain under 4 meV more in the first or 8 meV in the second, and that gain is counted. One that runs out of steps may have up to 50 meV left. The size correction (after Kumagai and Oba) uses a static permittivity of 12.1 to 14.1 by axis. Of two sites it is on the one that is lowest at a charge of +2, by 0.96 eV in PBEsol. Its other charges were started only there, and on another site its levels may differ.", "Aligned by the mean electrostatic potential, HSE06's valence-band top lies 0.48 eV below r²SCAN's, and its conduction-band bottom 0.18 eV above r²SCAN's, whose gap is 2.93 eV with the supercell's settings. These values leave out spin–orbit coupling, which hardly changes the ground state's gap. Unless it is said below, a deep level stays put while those edges move, so its depth changes by that edge's shift.", "At a charge of +1 and 0 the electron has a wide orbital made of the band's own states, so that electron's energy is counted from the conduction-band bottom, and moves with it from r²SCAN to HSE06.", "At a charge of +2, its 2 nearest B (at first 1.46 Å away) move about 0.55 Å outwards. At a charge of +1, with one unpaired electron, its 2 nearest B (at first 1.46 Å away) move about 0.55 Å outwards. At a charge of 0, with two unpaired electrons and 38% of the atoms' spin on five Sb, its 2 nearest B (at first 1.46 Å away) move about 0.5 Å outwards.", "These energies put the crystal 8 meV per atom above its competing phases of other formulas, which is within the functional's error, so it is taken as level with them, which narrows the chemical potentials' range or fixes them.", "The following capture's numbers are only for information, and aren't settled, since a carrier has a wide orbital, which so small a cell confines. At a charge of +1 the defect can capture a hole from the valence-band top, which frees 2.96 eV. The atoms then move, by 1.9 amu^½ Å in mass-weighted distance, and give 0.44 eV to phonons, so the emission peaks at 2.52 eV. Of that relaxation, 0.26 eV is the correction for the cell's size, mostly for the ions' polarisation beyond it. The motion and its forces are only those within the cell. By the forces that set off that motion, the phonons' mean energy is 56 meV, and so the Huang–Rhys factor is 7.9. That makes the band 0.37 eV wide at half its height in the cold, and 0.42 eV at 300 K. The two states' parabolas cross 3.6 eV up, which is the classical barrier to capture without light. Any error in HSE06's gap passes into these energies.", "The spin isn't settled, since with no unpaired electrons the charge of 0 lies only about 0.04 eV higher than with two. No run was made at a negative charge, since the search stops where PBEsol shows no level of the defect's own for more electrons, so such a state isn't ruled out.", "O₂ is taken as no richer than at 1000 K and 1 bar, and all else is at 0 K. With the Fermi level less than 1.68 eV above the valence-band top its energy is below zero, so it would form until it had pushed the Fermi level back.", "The charge +1 is stable by only 0.07 eV, which is within this method's error, so it may not be stable at all. Each charge's spin was chosen at a k-point that splits degenerate levels, and in PBEsol unless another came close there, so a higher one may be the true one. HSE06 often makes so wide a gap too narrow, by a few tenths of an eV or, in the widest, by over 2 eV, so levels may lie further from one edge or both than is given, and one just inside the true gap may be missed. The edges' error also passes into the formation energies of charged states, and of those with a shallow or localised carrier."]}, "run_times": {"this_property": ["Our DFT code, r²SCAN single point (12 atoms, 64 k-points): 6 s on 4 vCPUs (AMD EPYC).", "Our DFT code, HSE06 single point with band energies (12 atoms, 64 k-points, bands at 4 k-points): 79 s on 16 vCPUs (Intel Xeon).", "Our DFT code, r²SCAN single point with band energies (12 atoms, 108 k-points, bands at 4 k-points): 10 s on 4 vCPUs (Intel Xeon).", "Our DFT code, r²SCAN DFPT Γ-point phonons, permittivity and Born charges with their ground state (12 atoms, 64 k-points, further k-points of its own for the field's response): 96 s on 4 vCPUs (Intel Xeon Platinum 8175M).", "Our DFT code, r²SCAN DFPT Γ-point phonons with their ground state (12 atoms, 196 k-points): 26 s on 16 vCPUs (Intel Xeon).", "pydefect, finite-size charge corrections, 8 runs: 2 to 3 s each on 4 vCPUs, summing to 18 s.", "Its runs, timed or not, include those on the perfect crystal, and any on an element, but not those behind its hull of competing phases."]}}